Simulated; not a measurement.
{"series": "Core levels after adsorption of the monoaminosilanes on Ru(0001), with a full layer of H in fcc hollows", "what_changes": "the amino group", "about": "These values are gathered from the members' own records, and the series may have further members that aren't given here. A pair of members is compared in the methods that have both. The methods disagree on it if two put it in opposite orders, each by more than any stated margin, and it's otherwise too close to tell if one is within that margin. Signs are counted likewise. A percentage is null where the mean size is within the margin. Agreement between methods doesn't show that they're right.", "quantities": [{"quantity": "Si 2p3/2 binding energy from the Fermi level, in eV", "methods_and_checks": ["Plane-wave PAW DFT in VASP 6.6.1, as the difference of total energies with and without a core hole, corrected on a surface for the hole's periodic images. Each functional takes the same structure, which r²SCAN+rVV10 in our DFT code relaxed, mostly from a learned potential's proposal. Each element's binding energies are tied to one measured line, so the functionals' agreement on their size shows little, and it's their changes between members that test them. The runs have a frozen core, and on our test molecules r²SCAN's 2p shifts of Al, Si, P and S were on average 6 to 7% larger than all-electron PySCF's, by up to 0.6 eV, and some metals' were off by as large a share or more. A small shift whose initial- and final-state parts nearly cancel can be off by a larger one. A member with unlike atoms of an element gives the sort that its note names. Unless the quantity names an element, that atom can be of another element from one member to the next, as the one that binds comes first. Outside metals each face has its own zero, its vacuum level, so a change of binding energy between faces includes that of their potentials, and spectra wouldn't show it as it stands. Members can differ in their site and coverage, and their own records have the known errors."], "members": [{"member": "SiH3(NMe2)", "note": "2p3/2 of Si in SiH3(NMe2), bonded to 3 H and N, and to 3 Ru of the surface; its sort is unchecked against measurements", "r²SCAN": 100.47, "RPBE": 100.46, "PBEsol": 100.46}, {"member": "SiH3(NEt2)", "note": "2p3/2 of Si in SiH3(NEt2), bonded to 3 H and N, and to 3 Ru of the surface; its sort is unchecked against measurements", "r²SCAN": 100.38, "RPBE": 100.38, "PBEsol": 100.39}], "agreement": {"margin": 0.1, "all methods": {"on_each_member's_sign": {"agree": 2, "disagree": 0}, "on_each_pair's_order": {"agree": 0, "disagree": 0, "too_close_to_tell": 1}}, "RPBE against r²SCAN": {"on_each_member's_sign": {"agree": 2, "disagree": 0}, "on_each_pair's_order": {"agree": 0, "disagree": 0, "too_close_to_tell": 1}, "mean_difference": -0.005, "mean_absolute_difference_as_percent_of_the_mean_size": 0.0, "mean_absolute_difference_in_changes_between_members_as_percent_of_their_mean_size": null}, "PBEsol against r²SCAN": {"on_each_member's_sign": {"agree": 2, "disagree": 0}, "on_each_pair's_order": {"agree": 0, "disagree": 0, "too_close_to_tell": 1}, "mean_difference": 0.0, "mean_absolute_difference_as_percent_of_the_mean_size": 0.0, "mean_absolute_difference_in_changes_between_members_as_percent_of_their_mean_size": null}}}, {"quantity": "shift of the named atom's line from the free molecule's, in eV", "methods_and_checks": ["Plane-wave PAW DFT in VASP 6.6.1, as the difference of total energies with and without a core hole, corrected on a surface for the hole's periodic images. Each functional takes the same structure, which r²SCAN+rVV10 in our DFT code relaxed, mostly from a learned potential's proposal. Each element's binding energies are tied to one measured line, so the functionals' agreement on their size shows little, and it's their changes between members that test them. The runs have a frozen core, and on our test molecules r²SCAN's 2p shifts of Al, Si, P and S were on average 6 to 7% larger than all-electron PySCF's, by up to 0.6 eV, and some metals' were off by as large a share or more. A small shift whose initial- and final-state parts nearly cancel can be off by a larger one. A member with unlike atoms of an element gives the sort that its note names. Unless the quantity names an element, that atom can be of another element from one member to the next, as the one that binds comes first. Outside metals each face has its own zero, its vacuum level, so a change of binding energy between faces includes that of their potentials, and spectra wouldn't show it as it stands. Members can differ in their site and coverage, and their own records have the known errors."], "members": [{"member": "SiH3(NMe2)", "note": "2p3/2 of Si in SiH3(NMe2), bonded to 3 H and N, and to 3 Ru of the surface; counted from free SiH3(NMe2)'s Si bonded to 3 H and N; its sort is unchecked against measurements", "r²SCAN": -1.24, "RPBE": -1.36, "PBEsol": -1.19}, {"member": "SiH3(NEt2)", "note": "2p3/2 of Si in SiH3(NEt2), bonded to 3 H and N, and to 3 Ru of the surface; counted from free SiH3(NEt2)'s Si bonded to 3 H and N; its sort is unchecked against measurements", "r²SCAN": -1.16, "RPBE": -1.26, "PBEsol": -1.1}], "agreement": {"margin": 0.1, "all methods": {"on_each_member's_sign": {"agree": 2, "disagree": 0}, "on_each_pair's_order": {"agree": 0, "disagree": 0, "too_close_to_tell": 1}}, "RPBE against r²SCAN": {"on_each_member's_sign": {"agree": 2, "disagree": 0}, "on_each_pair's_order": {"agree": 0, "disagree": 0, "too_close_to_tell": 1}, "mean_difference": -0.11, "mean_absolute_difference_as_percent_of_the_mean_size": 9.2, "mean_absolute_difference_in_changes_between_members_as_percent_of_their_mean_size": null}, "PBEsol against r²SCAN": {"on_each_member's_sign": {"agree": 2, "disagree": 0}, "on_each_pair's_order": {"agree": 0, "disagree": 0, "too_close_to_tell": 1}, "mean_difference": 0.055, "mean_absolute_difference_as_percent_of_the_mean_size": 4.6, "mean_absolute_difference_in_changes_between_members_as_percent_of_their_mean_size": null}}}, {"quantity": "N 1s binding energy from the Fermi level, in eV", "methods_and_checks": ["Plane-wave PAW DFT in VASP 6.6.1, as the difference of total energies with and without a core hole, corrected on a surface for the hole's periodic images. Each functional takes the same structure, which r²SCAN+rVV10 in our DFT code relaxed, mostly from a learned potential's proposal. Each element's binding energies are tied to one measured line, so the functionals' agreement on their size shows little, and it's their changes between members that test them. The runs have a frozen core, and on our test molecules r²SCAN's 2p shifts of Al, Si, P and S were on average 6 to 7% larger than all-electron PySCF's, by up to 0.6 eV, and some metals' were off by as large a share or more. A small shift whose initial- and final-state parts nearly cancel can be off by a larger one. A member with unlike atoms of an element gives the sort that its note names. Unless the quantity names an element, that atom can be of another element from one member to the next, as the one that binds comes first. Outside metals each face has its own zero, its vacuum level, so a change of binding energy between faces includes that of their potentials, and spectra wouldn't show it as it stands. Members can differ in their site and coverage, and their own records have the known errors."], "members": [{"member": "SiH3(NMe2)", "note": "1s of N in SiH3(NMe2), bonded to 2 C and Si; its sort is unchecked against measurements", "r²SCAN": 398.52, "RPBE": 398.56, "PBEsol": 398.72}, {"member": "SiH3(NEt2)", "note": "1s of N in SiH3(NEt2), bonded to 2 C and Si; its sort is unchecked against measurements", "r²SCAN": 398.15, "RPBE": 398.19, "PBEsol": 398.35}], "agreement": {"margin": 0.1, "all methods": {"on_each_member's_sign": {"agree": 2, "disagree": 0}, "on_each_pair's_order": {"agree": 1, "disagree": 0}}, "RPBE against r²SCAN": {"on_each_member's_sign": {"agree": 2, "disagree": 0}, "on_each_pair's_order": {"agree": 1, "disagree": 0}, "mean_difference": 0.04, "mean_absolute_difference_as_percent_of_the_mean_size": 0.0, "mean_absolute_difference_in_changes_between_members_as_percent_of_their_mean_size": 0.0}, "PBEsol against r²SCAN": {"on_each_member's_sign": {"agree": 2, "disagree": 0}, "on_each_pair's_order": {"agree": 1, "disagree": 0}, "mean_difference": 0.2, "mean_absolute_difference_as_percent_of_the_mean_size": 0.1, "mean_absolute_difference_in_changes_between_members_as_percent_of_their_mean_size": 0.0}}}, {"quantity": "C 1s binding energy from the Fermi level, in eV", "methods_and_checks": ["Plane-wave PAW DFT in VASP 6.6.1, as the difference of total energies with and without a core hole, corrected on a surface for the hole's periodic images. Each functional takes the same structure, which r²SCAN+rVV10 in our DFT code relaxed, mostly from a learned potential's proposal. Each element's binding energies are tied to one measured line, so the functionals' agreement on their size shows little, and it's their changes between members that test them. The runs have a frozen core, and on our test molecules r²SCAN's 2p shifts of Al, Si, P and S were on average 6 to 7% larger than all-electron PySCF's, by up to 0.6 eV, and some metals' were off by as large a share or more. A small shift whose initial- and final-state parts nearly cancel can be off by a larger one. A member with unlike atoms of an element gives the sort that its note names. Unless the quantity names an element, that atom can be of another element from one member to the next, as the one that binds comes first. Outside metals each face has its own zero, its vacuum level, so a change of binding energy between faces includes that of their potentials, and spectra wouldn't show it as it stands. Members can differ in their site and coverage, and their own records have the known errors."], "members": [{"member": "SiH3(NMe2)", "note": "1s of C in SiH3(NMe2), bonded to 3 H and N; its sort is unchecked against measurements", "r²SCAN": 285.64, "RPBE": 285.63, "PBEsol": 285.6}, {"member": "SiH3(NEt2)", "note": "1s of C in SiH3(NEt2), bonded to 2 H, N and C; its sort is unchecked against measurements", "r²SCAN": 285.56, "RPBE": 285.56, "PBEsol": 285.57}], "agreement": {"margin": 0.1, "all methods": {"on_each_member's_sign": {"agree": 2, "disagree": 0}, "on_each_pair's_order": {"agree": 0, "disagree": 0, "too_close_to_tell": 1}}, "RPBE against r²SCAN": {"on_each_member's_sign": {"agree": 2, "disagree": 0}, "on_each_pair's_order": {"agree": 0, "disagree": 0, "too_close_to_tell": 1}, "mean_difference": -0.005, "mean_absolute_difference_as_percent_of_the_mean_size": 0.0, "mean_absolute_difference_in_changes_between_members_as_percent_of_their_mean_size": null}, "PBEsol against r²SCAN": {"on_each_member's_sign": {"agree": 2, "disagree": 0}, "on_each_pair's_order": {"agree": 0, "disagree": 0, "too_close_to_tell": 1}, "mean_difference": -0.015, "mean_absolute_difference_as_percent_of_the_mean_size": 0.0, "mean_absolute_difference_in_changes_between_members_as_percent_of_their_mean_size": null}}}, {"quantity": "shift from the substrate's own line, of a surface atom that the species has changed, in eV", "methods_and_checks": ["Plane-wave PAW DFT in VASP 6.6.1, as the difference of total energies with and without a core hole, corrected on a surface for the hole's periodic images. Each functional takes the same structure, which r²SCAN+rVV10 in our DFT code relaxed, mostly from a learned potential's proposal. Each element's binding energies are tied to one measured line, so the functionals' agreement on their size shows little, and it's their changes between members that test them. The runs have a frozen core, and on our test molecules r²SCAN's 2p shifts of Al, Si, P and S were on average 6 to 7% larger than all-electron PySCF's, by up to 0.6 eV, and some metals' were off by as large a share or more. A small shift whose initial- and final-state parts nearly cancel can be off by a larger one. A member with unlike atoms of an element gives the sort that its note names. Unless the quantity names an element, that atom can be of another element from one member to the next, as the one that binds comes first. Outside metals each face has its own zero, its vacuum level, so a change of binding energy between faces includes that of their potentials, and spectra wouldn't show it as it stands. Members can differ in their site and coverage, and their own records have the known errors."], "members": [{"member": "SiH3(NMe2)", "note": "3d5/2 of surface Ru bonded to 4 H and 9 Ru, and to Si of the species; its sort is unchecked against measurements", "r²SCAN": -0.01, "RPBE": -0.02, "PBEsol": -0.07}, {"member": "SiH3(NEt2)", "note": "3d5/2 of surface Ru bonded to 4 H and 9 Ru, and to Si of the species; its sort is unchecked against measurements", "r²SCAN": -0.01, "RPBE": -0.02, "PBEsol": -0.07}], "agreement": {"margin": 0.1, "all methods": {"on_each_member's_sign": {"agree": 0, "disagree": 0, "too_close_to_tell": 2}, "on_each_pair's_order": {"agree": 0, "disagree": 0, "too_close_to_tell": 1}}, "RPBE against r²SCAN": {"on_each_member's_sign": {"agree": 0, "disagree": 0, "too_close_to_tell": 2}, "on_each_pair's_order": {"agree": 0, "disagree": 0, "too_close_to_tell": 1}, "mean_difference": -0.01, "mean_absolute_difference_as_percent_of_the_mean_size": null, "mean_absolute_difference_in_changes_between_members_as_percent_of_their_mean_size": null}, "PBEsol against r²SCAN": {"on_each_member's_sign": {"agree": 0, "disagree": 0, "too_close_to_tell": 2}, "on_each_pair's_order": {"agree": 0, "disagree": 0, "too_close_to_tell": 1}, "mean_difference": -0.06, "mean_absolute_difference_as_percent_of_the_mean_size": null, "mean_absolute_difference_in_changes_between_members_as_percent_of_their_mean_size": null}}}]}